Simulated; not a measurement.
{"formula": "ZrS3", "space_group": "P2_1/m", "property": "point defect", "of": {"defect": "interstitial H"}, "method": {"name": "r²SCAN+rVV10 supercell at one k-point, searched from several starting structures in PBEsol, corrected for its size, and set against HSE06's band edges", "program": "VASP 6.6.1, with our DFT code for the band edges and the permittivity, and pydefect 0.10.1 for the correction", "known_error": "Hydrogen's levels were 0.07 eV from measured ones on average in eight semiconductors; formation energies were 0.5 eV off for Schottky and Frenkel pairs, nearly all in halides, and a like calculation of neutral oxygen vacancies was 0.8 eV off."}, "notes": ["Charges from +1 to −1 were calculated, in a supercell of 48 atoms whose images lie 9.8 Å apart. There, at one mean-value k-point, away from Γ, VASP relaxed 13 defect structures with PBEsol, and then, with r²SCAN+rVV10, the best at each charge that the defect held. A relaxation stops, often at its first step in the second functional, once it is predicted to gain under 4 meV more in the first or 8 meV in the second, and that gain is counted. One that runs out of steps may have up to 50 meV left. The size correction (after Kumagai and Oba) uses a static permittivity of 6.0 to 15.4 by axis.", "H₂ is taken as no richer than at 1000 K and 1 bar, and all else is at 0 K. Steam and hydrogen's other gaseous compounds are counted only as solids at 0 K, so in a crystal that hydrogen reduces easily the true formation energy is higher.", "Only its likeliest places were calculated, so a lower one may have been missed. Only the nearest neighbours are listed, so longer bonds may be left out.", "The remaining notes are on the crystal's structure and ground state.", "The gap in r²SCAN+rVV10 is typically 20 to 30% too narrow, by our tests."], "values": {"host_band_gap_eV": 1.98, "stable_charges": [1, -1], "transition_levels": [{"charges": "+1/-1", "above_valence_band_eV": 1.11, "below_conduction_band_eV": 0.87}], "formation_energy_with_fermi_level_at_valence_band_top_eV": {"+1": 0.32, "0": 1.99, "-1": 2.54}, "formation_energy_with_fermi_level_in_mid_gap_eV": 1.31, "growth_for_these_energies": {"favours_the_defect": "most", "chemical_potentials_from_elements_at_0_K_eV": {"H": -0.71}, "in_equilibrium_with": ["H₂ gas at 1000 K and 1 bar"]}}, "structure": {"cell": {"a": 5.147, "b": 3.637, "c": 9.014, "beta": 97.38}, "sites": [["Zr", "2e", 0.2153, 0.25, 0.3453], ["S", "2e", 0.0274, 0.25, 0.8285], ["S", "2e", 0.626, 0.25, 0.8317], ["S", "2e", 0.7375, 0.25, 0.4456]], "relaxed_in": "r²SCAN+rVV10", "starting_structure": "a calculated one from the Materials Project"}, "ground_state": {"method": "r²SCAN+rVV10", "program": "our DFT code", "energy_above_hull_meV_per_atom": 0, "magnetic_order": "none"}, "notes_on_the_results": {"notes": ["Aligned by the mean electrostatic potential, HSE06's valence-band top lies 0.35 eV below r²SCAN+rVV10's, and its conduction-band bottom 0.19 eV above r²SCAN+rVV10's, whose gap is 1.44 eV with the supercell's settings. Unless it is said below, a deep level stays put while those edges move, so its depth changes by that edge's shift.", "The level (+1/−1) takes more than one electron at once (negative U), and there the charge 0 lies 0.56 eV higher.", "At a charge of +1, it has 1 S at 1.40 Å. At a charge of −1, it has 2 S at 1.54 Å."]}, "run_times": {"this_property": ["Our DFT code, r²SCAN single point, 2 runs (8 atoms): 8 s (60 k-points) and 21 s (210 k-points) on 4 vCPUs (Intel Xeon).", "Our DFT code, r²SCAN single point with band energies, 4 runs (8 atoms): from 9 s (60 k-points, bands at 125 k-points) to 20 s (120 k-points, bands at 4 k-points) on 4 vCPUs (Intel Xeon), summing to 58 s.", "Our DFT code, HSE06 single point with band energies (8 atoms, 96 k-points, bands at 3 k-points): 46 s on 16 vCPUs (AMD EPYC).", "Our DFT code, r²SCAN DFPT Γ-point phonons, permittivity and Born charges with their ground state (8 atoms, 96 k-points, 96-point k-mesh for the density and further k-points of its own for the field's response): 16 s on 16 vCPUs (AMD EPYC).", "pydefect, finite-size charge corrections, 13 runs: 2 to 3 s each on 4 vCPUs (AMD EPYC), summing to 31 s.", "Its runs, timed or not, include those on the perfect crystal, and any on an element, but not those behind its hull of competing phases."]}}